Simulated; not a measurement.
{"formula": "CrAu5", "space_group": "Amm2", "property": "relaxed structure and formation energy", "method": {"name": "r²SCAN", "program": "dft", "known_error": "On magnetic metals in our tests, it missed measured formation enthalpies by 0.08 eV per atom and volumes by 2% on average. Its competing phases and elements may have used any of our builds. Put on one zero, their energies agreed within 0.13 meV per atom in nine of ten, but about one magnetic run in fifty ended in another state."}, "notes": ["A learned potential took the relaxation's first steps, and DFT finished it. No distortion of lower symmetry was looked for, except any that an order of spins or orbitals brings, so the crystal may be unstable against one.", "The values with spin–orbit coupling rest on a further run, with no atom moved and the spins started along c. All the others leave it out.", "The hull is built from a list of measured and predicted phases of these elements, in the same method. Most of those were relaxed by a learned potential and then loosely by DFT, which in a few left the potential's cell as it was.", "In our tests the cohesive energies of 22 transition metals missed by 0.4 eV per atom on average, and a compound carries its elements' errors in proportion.", "The states at the Fermi level are averaged over about 0.1 eV.", "A label such as Au1 counts that element's sites, in the structure's order.", "The formation energy is relative to antiferromagnetic bcc Cr and fcc Au.", "r²SCAN puts the magnetic metals Cr, Fe and Co too low in energy beside many of their compounds, so one that has been made can seem unstable, most of all where that element is among its competing phases. In our tests, the formation energies of CoSb, Co₂P, Zr₂Co, HfCo₂, FeGe, FeSi and Cr₃Si lay about 0.1 to 0.2 eV per atom above measured ones, but those of Pt's alloys with Cr or Fe (CrPt₃, FePt, FePt₃ and Fe₃Pt) lay about as far below.", "r²SCAN can give a metal moments that are too large, or that the real one lacks, and can choose the wrong order."], "caution": "Some of these results are doubtful; see the notes after them.", "structure": {"cell": {"a": 4.795, "b": 2.902, "c": 14.879}, "sites": [["Cr", "2a", 0, 0, 0], ["Au", "2a", 0, 0, 0.3375], ["Au", "2a", 0, 0, 0.662], ["Au", "2b", 0.5, 0, 0.2217], ["Au", "2b", 0.5, 0, 0.553], ["Au", "2b", 0.5, 0, 0.8894]], "relaxed_in": "r²SCAN", "before_relaxation": {"source": "a calculated one from the Alexandria database", "space_group": "Amm2", "cell": {"a": 4.792, "b": 3.003, "c": 14.805}, "sites": [["Cr", "2a", 0, 0, 0], ["Au", "2a", 0, 0, 0.3373], ["Au", "2a", 0, 0, 0.6613], ["Au", "2b", 0.5, 0, 0.219], ["Au", "2b", 0.5, 0, 0.5505], ["Au", "2b", 0.5, 0, 0.8869]]}}, "values": {"formation_energy_eV_per_atom": -0.029, "energy_above_hull_meV_per_atom": 38, "cohesive_energy_eV_per_atom": 3.46, "band_gap_eV": 0.0, "states_at_fermi_level_per_eV_per_atom": 0.29, "unenhanced_sommerfeld_coefficient_mJ_per_K2_per_mol_of_atoms": 0.68, "density_g_per_cm3": 16.63, "volume_Å3_per_atom": 17.25, "magnetic_order": "antiferromagnetic", "kind_of_order_is_decided_in_this_method": true, "net_moment_μB_per_formula_unit": 0.0, "formation_energy_with_spin_orbit_eV_per_atom": -0.034, "band_gap_with_spin_orbit_eV": 0.0, "states_at_fermi_level_with_spin_orbit_per_eV_per_atom": 0.3, "dimensions_of_bonding": 3, "is_polar": true, "nearest_neighbours_Å": {"Cr–Au": 2.81, "Au–Au": 2.83}, "neighbours": {"Cr": "10 Au (2 at 2.81, 2 at 2.82 and 6 at 2.91 Å) and 2 Cr at 2.90 Å [anticuboctahedron]", "Au1": "2 Cr at 2.82 Å and 10 Au at 2.90 to 2.99 Å [anticuboctahedron]", "Au2": "2 Cr at 2.81 Å and 10 Au at 2.89 to 2.99 Å [anticuboctahedron]", "Au3": "12 Au at 2.89 to 2.95 Å [anticuboctahedron]", "Au4": "8 Au (2 at 2.83, 2 at 2.89 and 4 at 2.90 Å) and 4 Cr at 2.91 Å [anticuboctahedron]", "Au5": "10 Au at 2.83 to 2.91 Å and 2 Cr at 2.91 Å [anticuboctahedron]"}, "lowest_mixture_of_other_formulas": [{"formula": "CrAu4", "space_group": "I4/m", "share_of_atoms": 0.833, "formation_energy_eV_per_atom": -0.08, "structure_is_from": "the Materials Project"}, {"formula": "Au", "share_of_atoms": 0.167}], "energy_above_that_mixture_meV_per_atom": 38}, "notes_on_the_results": {"notes": ["Another structure of this formula, one from Alexandria in space group Cmmm, lies 22 meV per atom below the crystal. That structure has a formation energy of −0.051 eV per atom and 17.2 Å³ per atom, and is listed with 6 atoms in its primitive cell. On its own mesh of k-points, that structure's gap is zero in r²SCAN.", "In its magnetic order, a distortion strains the crystal by up to 0.3% and shifts atoms by up to 0.01 Å, which is averaged out in the structure that is given.", "Its electrons could fill whole bands, but these overlap the next by at least 1.25 eV."]}, "run_times": {"relaxation_and_ground_state": ["The learned potential PET-OMat, first guess at the structure, which DFT may not use (6 atoms): 9 s on 4 vCPUs (AMD EPYC).", "r²SCAN single point, 13 runs (spin-polarised): from 18 s (6 atoms, 135 k-points) to 69 s (12 atoms, 168 k-points, light settings) on 4 vCPUs (Intel Xeon), summing to 7.7 min.", "r²SCAN single point, 10 runs (spin-polarised): from 11 s (6 atoms, 972 k-points) to 1.9 min (12 atoms, 486 k-points) on 16 vCPUs, summing to 6.7 min.", "r²SCAN relaxation, 4 runs (spin-polarised): from 25 s (6 atoms, 360 k-points, 6 steps) to 72 s (12 atoms, 192 k-points, 7 steps) on 16 vCPUs (Intel Xeon), summing to 3.5 min.", "r²SCAN single point with band energies (12 atoms, 486 k-points, bands at 320 k-points, spin-polarised): 3.4 min on 16 vCPUs (Intel Xeon).", "r²SCAN single point with density of states (12 atoms, 100 k-points, 800-point k-mesh for the density of states, spin-polarised): 48 s on 16 vCPUs (Intel Xeon).", "r²SCAN+SOC single point with density of states (12 atoms, 100 k-points, 800-point k-mesh for the density of states): 3.4 min on 16 vCPUs (Intel Xeon).", "Together these used 5.3 vCPU-hours."]}}